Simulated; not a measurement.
{"formula": "MgSnP2", "space_group": "I-42d", "property": "orbital make-up of the electronic states", "method": {"name": "r²SCAN, with Löwdin's projections of the states", "program": "our DFT code", "known_error": "In our tests on 61 crystals, our DFT code and VASP agreed within 0.05 eV on a centre and 1 point on a share nine times in ten, but another choice of orbitals often changes a share by 10 to 60% of itself, and typically moves a centre by 0.1 eV, or by 0.3 for an early metal's d and 0.7 for a metal's p."}, "notes": ["Our DFT code projects the states on free atoms' orbitals, made orthogonal by Löwdin's method, and our own script averages over energy, so counts and shares are approximate.", "A shell's centre is the mean energy of the middle 80% of its filled states, over all its element's atoms, and its marks are the means around their 10% and 90% points. Its count includes its share of the bonds, so a formally empty shell has one too.", "Energies are from the valence-band top, and states are counted down to −17 eV. A shell may have gaps between its marks, so its centre is a mean and needn't be a level. Weight in a distant band can pull a mark far out, and the centre too.", "The shares of the highest filled and the lowest empty state are means over any states that are degenerate with them. Those within 0.3 eV can differ, since a flatter band nearby can outweigh that state.", "The rest of the states lies in shells that aren't named, such as most elements' outer s, or in no orbital, as between the atoms. At the lowest empty state it is so large that the named shells are a poor description. Most metals' empty p shells aren't projected on, so their neighbours' counts and shares take in part of that weight.", "These states are calculated without spin–orbit coupling, which would split Sn 5p.", "The remaining notes are on the crystal's structure and ground state.", "The gap in r²SCAN is typically 20 to 30% too narrow, by our tests."], "structure": {"cell": {"a": 5.901, "c": 11.494}, "sites": [["Mg", "4a", 0, 0, 0], ["Sn", "4b", 0, 0, 0.5], ["P", "8d", 0.2538, 0.25, 0.125]], "relaxed_in": "r²SCAN", "starting_structure": "a calculated one from the Materials Project"}, "values": {"filled_shells": {"Sn 5s": {"electrons_per_atom": 1.2, "centre_eV": -7.95, "lower_mark_eV": -11.3, "upper_mark_eV": -5.0}, "Sn 5p": {"electrons_per_atom": 2.2, "centre_eV": null, "lower_mark_eV": null, "upper_mark_eV": -1.6}, "P 3p": {"electrons_per_atom": 4.2, "centre_eV": -2.01, "lower_mark_eV": -4.8, "upper_mark_eV": -0.6}}, "shares_within_0.3_eV_of_the_valence_band_top_percent": {"P 3p": 94, "Sn 5p": 2, "the rest": 4}, "shares_within_0.3_eV_of_the_conduction_band_bottom_percent": {"P 3p": 34, "Sn 5s": 21, "Sn 5p": 16, "the rest": 29}, "shares_of_the_highest_filled_state_percent": {"P 3p": 96, "Sn 5p": 1, "the rest": 3}, "shares_of_the_lowest_empty_state_percent": {"Sn 5s": 26, "P 3p": 21, "the rest": 53}}, "ground_state": {"method": "r²SCAN", "program": "our DFT code", "energy_above_hull_meV_per_atom": 0, "magnetic_order": "none"}, "notes_on_the_results": {"notes": ["Part of Sn 5p lies far down, among the s bands, which pull its lower mark down to −10.0 eV, and can pull its centre too, which comes out at −4.37 eV, so neither is given as a value."]}, "run_times": {"this_property": ["Our DFT code, r²SCAN single point with density of states (8 atoms, 5×5×5 k-mesh, 11×11×11 k-mesh for the density of states): 19 s on 16 vCPUs (Intel Xeon)."]}}